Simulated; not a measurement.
{"formula": "Mg4Pd2AgAu", "space_group": "R-3m", "property": "optical response and colour of a metal", "method": {"name": "r²SCAN", "program": "dft", "known_error": "In our tests on 21 metals, its reflectance near 633 nm missed the measured one by 4 percentage points in the median, but by 19 to 28 in copper, TiN and AuAl₂, and in an earlier test by 38 in VN."}, "notes": ["The spectrum is that of independent particles, without local fields or spin–orbit coupling. The free electrons' damping isn't calculated, but taken as 0.1 eV. The transitions between bands are smeared by 0.1 eV, and their lifetimes, which would smooth peaks and dips, are left out.", "A reflectance is a flat surface's at normal incidence, and the colour is that of its mirror reflection in daylight. They and ε are means over polarisations. The film is free-standing and has that mean ε, and the sunlight is AM1.5G. The sphere is far smaller than the wavelength, and a value for a range is a mean over photon energy. The dip is the lowest clear local minimum from 390 to 750 nm, and its place is only rough.", "The lowest plasmon is taken as the first energy at which ε₁ rises through zero with an ε₂ under 2, or under 5 if that zero is sharp. The strongest peak of energy loss can lie far higher. Over 8 eV ε₁ often grazes zero, so the plasmon can be many eV wide, and another zero could have counted. Its energy hasn't been tested against measurement."], "values": {"unscreened_plasma_energy_of_free_electrons_eV": 7.75, "least_unscreened_plasma_energy_over_polarisations_eV": 7.67, "polarisation_of_plasmon_and_onset": "none, as they are those of the mean ε", "lowest_plasmon_eV": 13.91, "interband_onset_eV": null, "reflectance_percent": {"450 nm": 66, "550 nm": 61, "633 nm": 80, "650 nm": 83}, "permittivity_at_633_nm": {"ε1": -12, "ε2": 5.4}, "dip_in_reflectance": {"wavelength_nm": 530, "reflectance_percent": 61}, "interband_ε2": {"0.5 eV": 58, "0.75 eV": 27, "1 eV": 14, "1.25 eV": 7.3, "1.5 eV": 4.5, "2 eV": 4.9, "3 eV": 6.0, "5 eV": 2.8}, "plasmonic_quality_−ε1/ε2_at_633_nm": 2.1, "colour_CIELAB": {"L*": 85, "a*": 9, "b*": 0, "C*": 9}, "sunlight_absorbed_by_an_opaque_piece_percent": 19, "daylight_through_a_10_nm_film_percent": 41, "width_of_hyperbolic_range_eV": 0.0, "absorption_of_a_small_sphere_in_water_um2_per_um3": {"400 to 700 nm": 25, "700 to 1350 nm": 1.3}, "mean_interband_ε2_from_800_to_2500_nm": 18}, "structure": {"cell": {"a": 4.552, "c": 22.31}, "sites": [["Mg", "6c", 0, 0, 0.1263], ["Mg", "6c", 0, 0, 0.3762], ["Pd", "6c", 0, 0, 0.2517], ["Ag", "3a", 0, 0, 0], ["Au", "3b", 0, 0, 0.5]], "relaxed_in": "r²SCAN", "starting_structure": "a calculated one from the Alexandria database"}, "ground_state": {"method": "r²SCAN", "program": "dft", "energy_above_hull_meV_per_atom": 12, "magnetic_order": "none"}, "notes_on_the_results": {"notes": ["The free electrons' plasma energy is 7.75 eV (7.8 across c and 7.7 along c). The mean ε₁ first rises through zero at 7.41 eV, but with an ε₂ of 2.2 that is too damped to count as a plasmon. With such a loss a zero counts only if its width is under a fifth of its energy, and this one's width is more than that energy. The lowest zero that is sharp, or has little loss, is the plasmon at 13.91 eV.", "Up to 8 eV, the mean ε₂ of the transitions between bands has local peaks of 9.8 at 2.4 eV and 4.1 at 5.5 eV. It is already over 1 at 0.3 eV, the lowest energy that is looked at, so no onset is given. A clear window, in which it stays under 1 just above the plasmon, is looked for only where the plasmon lies under 5 eV.", "Between 0.5 and 5 eV, a small sphere of it in water absorbs with its most prominent peak at 4.48 eV, where its cross-section for each volume is 139 μm² per μm³ and ε is −2.4 + 3.0i. The sphere's plasmon needs ε₁ near −3.5 and a small ε₂."]}, "run_times": {"this_property": ["r²SCAN single point with independent-particle optics (8 atoms, 500 k-points, 110 bands, k·p interpolation between the k-points): 62 s on 4 vCPUs (AMD EPYC)."]}}